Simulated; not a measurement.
{"formula": "Li2Se", "space_group": "Fm-3m", "property": "relaxed structure and ground state", "method": {"name": "r²SCAN+rVV10", "program": "dft", "in_general": "The crystal is relaxed with density functional theory in a plane-wave PAW code, using r²SCAN+rVV10, with spin. That is r²SCAN, a meta-GGA functional, with the nonlocal rVV10 term for dispersion forces. DFT starts from a learned potential's guess (PET-MAD or PET-OMat) where that lies near the starting structure, and from the starting structure too where the guess goes far. A few collinear magnetic orders are tried wherever a moment survives, and the relaxation keeps the starting symmetry unless such an order lowers it. All this is at 0 K, for perfectly ordered crystals, without zero-point energy, spin–orbit coupling or a Hubbard U."}, "structure": {"cell": {"a": 5.962}, "sites": [["Li", "8c", 0.25, 0.25, 0.25], ["Se", "4a", 0, 0, 0]], "relaxed_in": "r²SCAN+rVV10", "starting_structure": "a measured one from the Crystallography Open Database", "before_relaxation": {"space_group": "Fm-3m", "cell": {"a": 6.005}, "sites": [["Li", "8c", 0.25, 0.25, 0.25], ["Se", "4a", 0, 0, 0]]}}, "values": {"volume_Å3_per_atom": 17.66, "density_g_per_cm3": 2.91, "formation_energy_eV_per_atom": -1.42, "cohesive_energy_eV_per_atom": 3.4, "band_gap_eV": 3.4, "least_direct_gap_eV": 4.09, "magnetic_order": "none"}, "measured": ["Measured at an unlisted temperature: a = 6.005 Å (Zintl et al., Zeitschrift für Elektrochemie und angewandte physikalische Chemie 40, 588, 1934; COD 1011373). Cells that old were often given in kX units, and so may be 0.2% too short. The relaxed volume is 2.1% smaller."], "notes_on_the_results": {"notes": ["Relaxed Li₂Se: space group Fm-3m, 3 atoms in the primitive cell, 17.66 Å³ per atom, 2.91 g/cm³", "Neighbours: Li has 4 Se at 2.58 Å [LiSe₄ tetrahedron]. Se has 8 Li at 2.58 Å [SeLi₈ cube]. The shortest Li–Li distance is 2.98 Å.", "Formation energy: −1.420 eV per atom, from bcc Li (space group Im-3m) and trigonal Se (space group P3_121).", "Magnetism: no moments survive from a start with parallel spins.", "Band gap (r²SCAN+rVV10): 3.40 eV, indirect, from Γ to X. The least direct gap is 4.09 eV, at Γ."]}, "run_times": {"this_calculation": ["r²SCAN+rVV10 single point, 2 runs (3 atoms): 5 s (6×6×6 k-mesh, spin-polarised) and 5 s (9×9×9 k-mesh) on 4 vCPUs (Intel Xeon).", "r²SCAN+rVV10 relaxation (3 atoms, 6×6×6 k-mesh, 4 steps): 5 s on 4 vCPUs (Intel Xeon).", "r²SCAN+rVV10 single point with band energies, 2 runs (3 atoms, 6×6×6 k-mesh): 4 s (bands at 6 k-points) and 5 s (bands at 46 k-points) on 4 vCPUs (Intel Xeon).", "Together these used 96 vCPU-seconds."]}}